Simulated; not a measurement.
{"formula": "Hf2Pt2SnGe", "space_group": "Pm", "property": "orbital make-up of the electronic states", "method": {"name": "r²SCAN, with Löwdin's projections of the states", "program": "our DFT code", "known_error": "In our tests on 61 crystals, our DFT code and VASP agreed within 0.05 eV on a centre and 1 point on a share nine times in ten, but another choice of orbitals often changes a share by 10 to 60% of itself, and typically moves a centre by 0.1 eV, or by 0.3 for an early metal's d and 0.7 for a metal's p."}, "notes": ["Our DFT code projects the states on free atoms' orbitals, made orthogonal by Löwdin's method, and our own script averages over energy, so counts and shares are approximate.", "A shell's centre is the mean energy of the middle 80% of its filled states, over all its element's atoms, and its marks are the means around their 10% and 90% points. Its count includes its share of the bonds, so a formally empty shell has one too.", "Energies are from the valence-band top, and states are counted down to −12 eV, or −17 for Hf 5d, Sn 5s, Sn 5p, Ge 4s and Ge 4p. A shell may have gaps between its marks, so its centre is a mean and needn't be a level. Weight in a distant band can pull a mark far out, and the centre too.", "The shares of the highest filled and the lowest empty state are means over any states that are degenerate with them. Those within 0.3 eV can differ, since a flatter band nearby can outweigh that state.", "The rest of the states lies in shells that aren't named, such as most elements' outer s, or in no orbital, as between the atoms. Most metals' empty p shells aren't projected on, so their neighbours' counts and shares take in part of that weight.", "These states are calculated without spin–orbit coupling, which would split Hf 5d, Pt 5d and Sn 5p.", "The remaining notes are on the crystal's structure and ground state.", "In an intermetallic compound, boride, carbide or silicide of a transition metal, the gap in r²SCAN can be too wide as well as too narrow.", "With spin–orbit coupling a gap in r²SCAN is usually too narrow, so it needn't be nearer the real one than the gap without."], "caution": "The crystal's structure or ground state is in some doubt; see the notes after the results.", "values": {"filled_shells": {"Hf 5d": {"electrons_per_atom": 2.9, "centre_eV": -2.63, "lower_mark_eV": -6.5, "upper_mark_eV": -0.5}, "Pt 5d": {"electrons_per_atom": 8.8, "centre_eV": -4.21, "lower_mark_eV": -5.3, "upper_mark_eV": -2.8}, "Sn 5s": {"electrons_per_atom": 1.3, "centre_eV": -7.94, "lower_mark_eV": -9.4, "upper_mark_eV": -2.8}, "Sn 5p": {"electrons_per_atom": 3.1, "centre_eV": -3.02, "lower_mark_eV": -5.8, "upper_mark_eV": -0.8}, "Ge 4s": {"electrons_per_atom": 1.4, "centre_eV": -8.79, "lower_mark_eV": -10.1, "upper_mark_eV": -3.4}, "Ge 4p": {"electrons_per_atom": 3.1, "centre_eV": -3.03, "lower_mark_eV": -5.8, "upper_mark_eV": -0.8}}, "shares_within_0.3_eV_of_the_valence_band_top_percent": {"Hf 5d": 76, "Sn 5p": 9, "Ge 4p": 6, "Pt 5d": 2, "the rest": 6}, "shares_within_0.3_eV_of_the_conduction_band_bottom_percent": {"Hf 5d": 50, "Pt 5d": 25, "Ge 4p": 11, "Sn 5p": 11, "the rest": 3}, "shares_of_the_highest_filled_state_percent": {"Hf 5d": 87, "Sn 5p": 4, "Ge 4p": 2, "the rest": 6}, "shares_of_the_lowest_empty_state_percent": {"Hf 5d": 49, "Pt 5d": 28, "Sn 5p": 11, "Ge 4p": 11, "the rest": 2}}, "structure": {"cell": {"a": 10.815, "b": 4.416, "c": 10.818, "beta": 109.5}, "sites": [["Hf", "1a", 0, 0, 0], ["Hf", "1a", 0.2441, 0, 0.7517], ["Hf", "1a", 0.4933, 0, 0.4897], ["Hf", "1a", 0.7492, 0, 0.2476], ["Hf", "1b", 0.1211, 0.5, 0.3674], ["Hf", "1b", 0.37, 0.5, 0.1225], ["Hf", "1b", 0.6267, 0.5, 0.8767], ["Hf", "1b", 0.8686, 0.5, 0.6216], ["Pt", "1a", 0.2442, 0, 0.9992], ["Pt", "1a", 0.497, 0, 0.7473], ["Pt", "1a", 0.7408, 0, 0.4919], ["Pt", "1a", 0.9981, 0, 0.244], ["Pt", "1b", 0.1201, 0.5, 0.6271], ["Pt", "1b", 0.3695, 0.5, 0.3662], ["Pt", "1b", 0.6271, 0.5, 0.1278], ["Pt", "1b", 0.8777, 0.5, 0.8773], ["Sn", "1a", 0.4977, 0, 0.999], ["Sn", "1a", 0.7472, 0, 0.7473], ["Sn", "1a", 0.9964, 0, 0.4972], ["Sn", "1b", 0.3708, 0.5, 0.6218], ["Ge", "1a", 0.2459, 0, 0.2454], ["Ge", "1b", 0.1212, 0.5, 0.8739], ["Ge", "1b", 0.6207, 0.5, 0.3703], ["Ge", "1b", 0.8736, 0.5, 0.1227]], "relaxed_in": "r²SCAN", "starting_structure": "a calculated one from the Open Quantum Materials Database"}, "ground_state": {"method": "r²SCAN", "program": "our DFT code", "energy_above_hull_meV_per_atom": 15, "magnetic_order": "none"}, "notes_on_the_results": {"notes": ["The remaining notes are on the crystal's structure and ground state.", "The ground state's band edges weren't searched for again with spin–orbit coupling, so its gap with that may be too wide."]}, "run_times": {"this_property": ["Our DFT code, r²SCAN single point with density of states (24 atoms, 54 k-points, 468-point k-mesh for the density of states): 4.2 min on 16 vCPUs (AMD EPYC)."]}}